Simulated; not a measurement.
{"formula": "MgF2", "space_group": "Pbcn", "property": "point defect", "of": {"defect": "interstitial Li"}, "method": {"name": "DD-RSH-CAM supercell at one k-point, with the atoms held where r²SCAN left them after a search in PBEsol, and corrected for its size", "program": "VASP 6.6.1, with our DFT code for the band gap and the permittivities, and pydefect 0.10.1 for the correction", "known_error": "This sort of defect wasn't checked systematically, but donors' levels deeper than 0.1 eV were 0.4 eV from measured ones on average, and anion vacancies' 0.2 eV."}, "notes": ["Charges from +1 to −1 were calculated, in a supercell of 96 atoms whose images lie 10.7 Å apart. There, at one mean-value k-point, away from Γ, VASP relaxed eight defect structures with PBEsol, and then, with r²SCAN, the best at each charge that the defect held. A relaxation stops, often at its first step in the second functional, once it is predicted to gain under 4 meV more in the first or 8 meV in the second, and that gain is counted. One that runs out of steps may have up to 50 meV left. The size correction (after Kumagai and Oba) uses a static permittivity of 5.3 to 5.5 by axis.", "Only the nearest neighbours are listed, so longer bonds may be left out.", "A shallow level's depth isn't the hybrid's own, since the model takes its mass and permittivity from the study in r²SCAN. In our tests on seven alkali halides, DD-RSH-CAM's gap was within 0.45 eV of the measured one in five, and 0.8 and 1.3 eV too wide in the two fluorides. So this gap may be too wide, and levels may lie nearer one edge or both than is given.", "The remaining notes are on the crystal's structure and ground state.", "The gap of a halide in r²SCAN is typically 25 to 35% too narrow, by our tests."], "caution": "Some of these results are doubtful; see the notes after them.", "values": {"host_band_gap_eV": 14.35, "stable_charges": [1, 0], "transition_levels": [{"charges": "+1/0", "above_valence_band_eV": 14.1, "below_conduction_band_eV": 0.25, "kind": "shallow donor"}]}, "structure": {"cell": {"a": 4.582, "b": 5.554, "c": 5.045}, "sites": [["Mg", "4c", 0, 0.1565, 0.25], ["F", "8d", 0.2297, 0.1151, 0.5822]], "relaxed_in": "r²SCAN", "starting_structure": "a calculated one from the Materials Cloud three-dimensional crystals database, as copied in the data set Massive Atomic Diversity"}, "ground_state": {"method": "r²SCAN", "program": "our DFT code", "energy_above_hull_meV_per_atom": 7, "magnetic_order": "none"}, "notes_on_the_results": {"notes": ["VASP then ran DD-RSH-CAM on two of the defect's structures and on the perfect cell, with the atoms held. Those are the states that were stable in r²SCAN or might become so, and the hybrid hasn't tested any other charge. The valence-band top is the perfect cell's highest level, moved by r²SCAN's step from its k-point to the true top, and the gap of 14.4 eV is DD-RSH-CAM's by our DFT code. DD-RSH-CAM's share of exact exchange falls from 100% at short range to 51% at long range, which is the inverse of the crystal's electronic permittivity, and is half way between at 0.3 Å.", "As the Fermi level rises through the gap, the defect's charge goes from +1 to 0. (+1/0) is shallow: no deeper state of its electron was found, and a hydrogen-like model with a calculated band mass of 0.53 free-electron masses binds it by roughly 0.25 eV. No negative state was found to be stable in the gap.", "Counting from the valence-band top, the study from r²SCAN's energies, in HSE06's gap of 9.7 eV, has (+1/0) shallow, about 0.25 eV from the conduction-band bottom by a hydrogen-like model.", "At a charge of +1, it has 6 F at 1.91 to 1.98 Å.", "In DD-RSH-CAM some of the charge is in a band at a charge of 0, so that state is left out.", "These further numbers aren't settled. A state at a charge of 0 isn't counted, since some of the charge is in a band. If it is counted, then by DD-RSH-CAM's own states, at +1 and 0, (+1/0) lies 0.97 eV below the conduction-band bottom. The energy of so spread an electron depends on the cell. At its one k-point, the perfect crystal's lowest empty level lies 0.31 eV above the conduction-band bottom, and the electron gains up to 0.88 eV by exchange with itself.", "The remaining notes are on the crystal's structure and ground state.", "The crystal lies 7 meV per atom above another structure of this formula, one from the Materials Project in space group P4_2/mnm."]}, "run_times": {"this_property": ["Our DFT code, r²SCAN DFPT permittivity and Born charges with their ground state (12 atoms, 72 k-points, further k-points of its own for the field's response): 6 s on 16 vCPUs (AMD EPYC).", "Our DFT code, RPA@r²SCAN dielectric matrix at one q-point with its ground state (12 atoms, 4 k-points, 1,152 empty bands, 150 eV screening cutoff): 15 s on 16 vCPUs (AMD EPYC).", "Our DFT code, DD-RSH-CAM single point (12 atoms, 54 k-points): 18 s on 16 vCPUs (AMD EPYC).", "Our DFT code, DD-RSH-CAM's screened stand-in single point with band energies (12 atoms, 54 k-points, bands at 1 k-point): 25 s on 16 vCPUs (AMD EPYC).", "Our DFT code, r²SCAN single point (12 atoms, 72 k-points): 3 s on 4 vCPUs (AMD EPYC 9R05).", "Our DFT code, HSE06 single point with band energies (12 atoms, 54 k-points, bands at 1 k-point): 17 s on 16 vCPUs (AMD EPYC).", "Our DFT code, r²SCAN single point with band energies (12 atoms, 192 k-points, bands at 4 k-points): 9 s on 4 vCPUs (AMD EPYC).", "Our DFT code, r²SCAN DFPT Γ-point phonons, permittivity and Born charges with their ground state (12 atoms, 72 k-points, further k-points of its own for the field's response): 13 s on 16 vCPUs (AMD EPYC).", "pydefect, finite-size charge corrections, 9 runs: 2 to 3 s each on 4 vCPUs (AMD EPYC), summing to 23 s.", "Its runs, timed or not, include those on the perfect crystal, and the semilocal search for the defect's structures."]}}